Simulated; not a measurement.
{"formula": "Ni(H2PO4)2·2H2O", "space_group": "P2_1/c", "property": "electronic permittivity and Born charges", "method": {"name": "HSE06 perturbation theory, with the ions held, on the structure from r²SCAN+U+rVV10 (U = 2.4 eV on Ni), in its magnetic order", "program": "dft", "known_error": "In our tests of HSE06 on 15 magnetic insulators, beside four in which it gave no value or didn't finish, the electronic permittivity was typically 6% from the measured one, and no crystal's mean error was much over 10%, except in two compounds of Eu, whose values were 20 and 51% too high, but no tested crystal was molecular or hydrogen-bonded or was made of layers or chains."}, "notes": ["The indices and the reflectance, at normal incidence, hold well below the gap and above the vibrations, and the polarisability is by Clausius and Mossotti's relation. A single permittivity is a mean over directions, and the single index and the reflectance follow from the mean electronic permittivity. The principal indices are listed lowest first, and the birefringence is their spread.", "Tensors have x along a and y in the plane of a and b, and a Born tensor is that of the atom at its site's listed position, with a row for each direction of the field. An element's sites are numbered in the structure's order.", "The structure's stability wasn't tested in HSE06.", "The remaining notes are on the crystal's structure and ground state.", "In our tests on oxides of divalent Mn or Ni, the gap in r²SCAN with a U was mostly too narrow, by up to 1.8 eV.", "r²SCAN+U+rVV10 can choose the wrong magnetic order, or give one to a crystal that really has none."], "values": {"electronic_permittivity": 2.5, "refractive_index": 1.58, "principal_refractive_indices": [1.547, 1.583, 1.61], "birefringence": 0.063, "reflectance_below_the_gap": 0.051, "electronic_polarisability_Å3_per_formula_unit": 14.4, "electronic_permittivity_tensor": [[2.45, 0, -0.09], [0, 2.51, 0], [-0.09, 0, 2.54]], "born_charges_e": [{"site": "Ni", "mean": 2.2, "tensor": [[2.09, -0.06, 0], [-0.13, 2.39, 0.04], [-0.07, -0.12, 2.12]]}, {"site": "H1", "mean": 0.82, "tensor": [[0.56, 0.33, -0.43], [0.19, 0.72, -0.45], [-0.32, -0.69, 1.19]]}, {"site": "H2", "mean": 0.69, "tensor": [[1.17, -0.41, -0.2], [-0.49, 0.54, 0.11], [-0.15, 0.09, 0.36]]}, {"site": "H3", "mean": 0.67, "tensor": [[0.56, -0.35, 0.21], [-0.27, 0.89, -0.34], [0.14, -0.32, 0.56]]}, {"site": "H4", "mean": 0.76, "tensor": [[0.42, 0.1, -0.13], [0.19, 0.6, -0.47], [-0.31, -0.43, 1.27]]}, {"site": "P", "mean": 3.43, "tensor": [[3.19, -0.18, -0.29], [-0.18, 3.43, 0.16], [-0.07, 0.13, 3.67]]}, {"site": "O1", "mean": -1.67, "tensor": [[-1.08, -0.13, 0.58], [-0.19, -1.54, 0.35], [0.43, 0.22, -2.39]]}, {"site": "O2", "mean": -1.63, "tensor": [[-1.51, -0.03, 0.19], [0.02, -2.27, 0.29], [0.23, 0.31, -1.12]]}, {"site": "O3", "mean": -1.52, "tensor": [[-1.89, 0.22, 0.37], [0.22, -1.25, 0.34], [0.38, 0.39, -1.43]]}, {"site": "O4", "mean": -1.39, "tensor": [[-1.16, 0.22, -0.23], [0.19, -1.17, 0.53], [-0.26, 0.51, -1.84]]}, {"site": "O5", "mean": -1.26, "tensor": [[-1.32, -0.04, -0.07], [-0.13, -1.14, -0.02], [-0.02, -0.02, -1.32]]}]}, "structure": {"cell": {"a": 5.211, "b": 9.792, "c": 8.569, "beta": 124.29}, "sites": [["Ni", "2a", 0, 0, 0], ["H", "4e", 0.1199, 0.2209, 0.5095], ["H", "4e", 0.4126, 0.5755, 0.3393], ["H", "4e", 0.4244, 0.0487, 0.7323], ["H", "4e", 0.4641, 0.611, 0.1017], ["P", "4e", 0.0986, 0.7156, 0.8387], ["O", "4e", 0.0127, 0.1678, 0.8578], ["O", "4e", 0.1325, 0.6306, 0.3631], ["O", "4e", 0.1393, 0.1651, 0.6154], ["O", "4e", 0.4167, 0.6431, 0.9777], ["O", "4e", 0.462, 0.0363, 0.2047]], "relaxed_in": "r²SCAN+U+rVV10 (U = 2.4 eV on Ni)", "starting_structure": "a calculated one from the Materials Project"}, "ground_state": {"method": "r²SCAN+U+rVV10", "program": "dft", "energy_above_hull_meV_per_atom": 0, "magnetic_order": "antiferromagnetic"}, "notes_on_the_results": {"notes": ["Light that passes straight through the layers has indices of 1.583 and 1.610, which differ by 0.026."]}, "run_times": {"this_property": ["HSE06 single point (42 atoms, 8 k-points, spin-polarised): 34 s on 16 vCPUs (AMD EPYC).", "HSE06 DFPT permittivity and Born charges with their ground state (42 atoms, 8 k-points, further k-points of its own for the field's response, spin-polarised): 4.8 min on 32 vCPUs (AMD EPYC).", "Together these used 2.7 vCPU-hours."]}}